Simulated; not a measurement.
{"formula": "Li2PbCeBr8", "space_group": "P-1", "property": "electric field gradients and quadrupole couplings", "method": {"name": "r²SCAN+rVV10", "program": "dft", "known_error": "In our tests on 74 crystals, 83 quadrupole couplings of various elements lay typically 10% from the measured ones, and within 25% four times in five, though small ones can be far off."}, "notes": ["The gradients are for atoms at rest. Vzz is the tensor's principal value of largest size. A coupling is the size of eQVzz/h, for the isotope's tabulated quadrupole moment Q (Stone, IAEA, INDC(NDS)-0833, 2021). A site's number counts its element's sites in the structure's order.", "Spin–orbit coupling is left out, which can move the gradients at and beside Pb and Ce. In our tests it moved some heavy elements' by next to nothing, and Bi's in Bi₂Se₃ by over half.", "We haven't compared a gradient at Pb with measurement, so the known error doesn't cover it.", "The remaining notes are on the crystal's structure and ground state.", "r²SCAN leaves the 4f electron of trivalent Ce at the Fermi level, which can make an insulator a metal. A partly filled 4f shell has several states in r²SCAN, and a calculation can end in one that is up to 0.1 eV per atom above the lowest."], "caution": "The crystal's structure or ground state is in some doubt; see the notes after the results.", "values": {"sites": {"Li": {"Vzz_1e21_V_per_m2": 0.073, "asymmetry": 0.68, "isotope": "7Li", "quadrupole_coupling_size_MHz": 0.071, "highest_NQR_line_MHz": 0.038}, "Pb": {"Vzz_1e21_V_per_m2": -16.9, "asymmetry": 0.77}, "Ce": {"Vzz_1e21_V_per_m2": 7.93, "asymmetry": 0.5}, "Br1": {"Vzz_1e21_V_per_m2": -10.6, "asymmetry": 0.22, "Vzz_axis": "at 53° to its shortest bond (to Li)", "isotope": "79Br", "quadrupole_coupling_size_MHz": 78.8, "highest_NQR_line_MHz": 39.7}, "Br2": {"Vzz_1e21_V_per_m2": -12.6, "asymmetry": 0.59, "Vzz_axis": "at 88° to its shortest bond (to Ce)", "isotope": "79Br", "quadrupole_coupling_size_MHz": 94.4, "highest_NQR_line_MHz": 49.8}, "Br3": {"Vzz_1e21_V_per_m2": 8.55, "asymmetry": 0.73, "Vzz_axis": "towards a neighbouring Ce", "isotope": "79Br", "quadrupole_coupling_size_MHz": 63.8, "highest_NQR_line_MHz": 34.6}, "Br4": {"Vzz_1e21_V_per_m2": 11.3, "asymmetry": 0.22, "Vzz_axis": "at 62° to its shortest bond (to Li)", "isotope": "79Br", "quadrupole_coupling_size_MHz": 84.7, "highest_NQR_line_MHz": 42.7}}}, "structure": {"cell": {"a": 6.756, "b": 6.885, "c": 8.737, "alpha": 71.99, "beta": 90.07, "gamma": 78.34}, "sites": [["Li", "2i", 0.4572, 0.349, 0.1741], ["Pb", "1a", 0, 0, 0], ["Ce", "1b", 0, 0, 0.5], ["Br", "2i", 0.0942, 0.2695, 0.2008], ["Br", "2i", 0.1231, 0.2366, 0.6734], ["Br", "2i", 0.3822, 0.7524, 0.542], ["Br", "2i", 0.4165, 0.7372, 0.0696]], "relaxed_in": "r²SCAN+rVV10", "starting_structure": "a calculated one from the Alexandria database"}, "ground_state": {"method": "r²SCAN+rVV10", "program": "dft", "energy_above_hull_meV_per_atom": 42, "magnetic_order": "none"}, "notes_on_the_results": {"notes": ["By Löwdin's projections, Br1's p orbital along the axis of Vzz holds 1.88 electrons, and the two across it 1.75 each on average; Br2's p orbital along the axis of Vzz holds 1.85 electrons, and the two across it 1.71 each on average; Br4's p orbital along the axis of Vzz holds 1.78 electrons, and the two across it 1.92 each on average. These counts move charge from anions to cations, so they compare only between sites with like neighbours, and to about 0.03 electron. In our tests an imbalance of under 0.2 electron followed the gradient poorly.", "The remaining notes are on the crystal's structure and ground state.", "Spin–orbit coupling narrows the gap in r²SCAN+rVV10 little, if at all. In our tests on such compounds of Pb, Bi or Po, that gap was typically 20 to 30% narrower than HSE06's, which may itself be too wide.", "Its Ce comes out tetravalent, with no moment, which is doubtful in a compound without N, O, F or Cl: in our tests Ce was trivalent in all 30 such compounds that had a gap and a measured structure, though most of their formulas ask for that. So the real crystal, if it exists, may have moments on Ce, and then a narrower gap or none, whatever the method's usual error."]}, "run_times": {"this_property": ["r²SCAN+rVV10 single point with electric field gradients (12 atoms, 120 k-points): 42 s on 16 vCPUs (Intel Xeon).", "r²SCAN+rVV10 single point (12 atoms, 120 k-points): 30 s on 16 vCPUs (Intel Xeon).", "Together these used 19 vCPU-minutes."]}}